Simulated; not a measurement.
{"step": "AlH2I* → AlH2* + I*", "face": "γ-TiAl(110)", "about": "Part of a network of reactions for the thermal atomic layer deposition of TiAl on itself. The slab was cut from the crystal at rev-vdW-DF2's lattice (a = 2.808, c = 4.064 Å), and is 8.4 Å thick, with its lowest 57% of atoms held and Al outermost. Its indices are those of the usual four-atom cell, whose a is √2 times that one. In rev-vdW-DF2 it had the lowest surface energy, by only 1 to 3%, of 8 endings of 5 low-index faces that aren't polar, each in its smallest cell, at chemical potentials midway between those of the film's equilibria with its two neighbouring solids. In rev-vdW-DF2's tests of this slab with Cl, CO and an adatom, a finer k-mesh than the energies' moved an energy of adsorption by up to 0.02 eV (1.3%), a wider cell (where the site was the same) by 0.02 eV (1.4%), and more held layers by 0.09 eV (6.0%), where the percentages are of those energies' mean size. The film is taken to be this form of the crystal, though it may grow in another, or be amorphous. The clean slab has no moment in rev-vdW-DF2, but r²SCAN+rVV10 has a magnetic state that is 5 meV an atom lower, which isn't used.", "method": "Plane-wave PAW DFT in our DFT code. rev-vdW-DF2 made the structures and vibrations, from starts that learned potentials proposed, and r²SCAN+rVV10, optB88-vdW and RPBE are single points on those structures. optB88-vdW is close kin to rev-vdW-DF2, so their agreement shows little, and RPBE has no dispersion, so it binds large fragments too weakly. A star marks what is adsorbed. Each fragment is alone in its cell on a clean face, where a film that grows is crowded and rough. Energies are electronic, with no zero-point energy unless they say so. The slab is Al48Ti36, with its lowest 48 atoms held, in a cell of 1.37 nm² by 25 Å, with a dipole correction. Its k-mesh is 2×2 shifted for structures and 3×3 for energies, which are extrapolated from a Gaussian smearing of 0.2 eV. Each energy had a search for lower electronic states. rev-vdW-DF2's also tested for a magnet, and the other methods have spin only where it found one. Wavenumbers are with the slab held still, so by the reduced mass the stretch of a bond to one of its atoms is too low, by up to about half where that atom is much the lighter. Reactants and products are each at their lowest found, and apart, from runs that aren't among those timed here. Free molecules and solids were relaxed in rev-vdW-DF2 too, in cells and meshes of their own, and each method has one cutoff for them and the slab. Atoms count as bonded within 1.22 times the sum of their covalent radii plus 0.1 Å, and hollows of different stacking aren't told apart.", "search": "The learned potential PET-MAD began 18 scans and 40 guesses with the bonds half made, and refined the lowest, which it also tried at 24 other places. Another learned potential climbed from 32 copies of the lowest tops. DFT tried 3 of the lowest paths, and a lower one may exist. Moves between sites and conformers are taken to be faster than the step. One calculator jumped between all these structures, which is the likely cause of any warning on its trajectory's energy.", "known_errors": ["Against 15 barriers of small molecules on Ru, Rh, Ir and NiAl, derived from measurements (three are those of functionals that match molecular beams, one of them RPBE), the mean absolute error was 0.41 eV (46% of the mean size) in rev-vdW-DF2, 0.50 (55%) in r²SCAN+rVV10, 0.35 (39%) in optB88-vdW and 0.16 (18%) in RPBE. On average rev-vdW-DF2 put the 7 from the gas 0.56 eV (77%) too low, the 5 splittings on the surface 0.29 eV (31%) too low and the 3 recombinations 0.28 eV (22%) too high. In rev-vdW-DF2, 29 differences between them of over 0.2 eV (0.87 on average) were 58% off, and 86% had the right sign. So rev-vdW-DF2 missed our pass mark (0.2 eV and 25%, with differences under 50% off and 85% right in sign). RPBE met it. Trends between faces are barely tested. No measured case had a halogen, a precursor or a large ligand, or was on Mo or a silicide.", "In all 26 whole reactions that were checked against tabulated enthalpies (of metal halides, carbonyls and RuO₄), all four methods put the way from the gaseous precursor to the film too far uphill, by a mean 1.6 to 1.9 eV a molecule (47% to 57% of the mean size). Their spread doesn't show this error, and how it's shared among the steps is unknown.", "A random 162 steps were searched again on PET-MAD alone, about three times as hard and from another seed. In rev-vdW-DF2 its top was over 0.1 eV lower (about 14% of a typical barrier) in 24, and that much higher in 11. Only 10 of the lower ones were converged saddles that lead to the products, and those were at most 0.5 eV lower.", "As a test of the program alone, VASP made r²SCAN+rVV10 single points on the same structures for 1099 steps of smaller fragments without spin. Its barriers differed from our DFT code's by a mean 0.004 eV (0.6% of their mean size), and by at most 0.03."], "outcome": "The top is a saddle that was converged on DFT's forces, with a negative curvature along its mode. DFT relaxations from its two sides gave the structures before and after it. Those could stop at 0.05 eV/Å, so either may be a shelf and no true minimum.", "top_above_the_reactants_eV": {"rev-vdW-DF2": 0.4, "r²SCAN+rVV10": 0.45, "optB88-vdW": 0.38, "RPBE": 0.36, "range": "0.09 eV, 23% of their mean size (0.07 eV without RPBE)"}, "top_above_the_free_molecule_eV": {"rev-vdW-DF2": -1.86, "r²SCAN+rVV10": -2.05, "optB88-vdW": -1.82, "RPBE": -1.29, "range": "0.76 eV, 43% of their mean size (0.23 eV without RPBE)", "signs": "agree"}, "reaction_energy_eV": {"rev-vdW-DF2": 0.37, "r²SCAN+rVV10": 0.41, "optB88-vdW": 0.35, "RPBE": 0.31, "range": "0.10 eV, 28% of their mean size (0.06 eV without RPBE)", "signs": "agree"}, "rates": {"about": "By transition-state theory, at kT/h over the highest in free energy of the top and the two sides, with no tunnelling, diffusion or count of equivalent paths. Where two fragments meet, a constant is per site, and is to be multiplied by both coverages. The adsorbate's atoms vibrate harmonically on a rigid slab, with imaginary modes and those under 50 cm⁻¹ raised to that, which understates the entropy of what is loosely bound.", "°C": [200, 300, 400], "forward": {"rev-vdW-DF2_zero_point_change_to_the_top_eV": -0.04, "rev-vdW-DF2_prefactor_over_the_top_at_300_°C_per_s": "3.4e+12", "log10_rate_constant_per_s": {"rev-vdW-DF2": [8.6, 9.4, 9.9], "r²SCAN+rVV10": [8.2, 9.0, 9.5], "optB88-vdW": [8.9, 9.6, 10.1], "RPBE": [9.1, 9.7, 10.2], "range": [0.9, 0.7, 0.7], "range_without_RPBE": [0.7, 0.6, 0.6]}}, "backward": {"rev-vdW-DF2_zero_point_change_to_the_top_eV": 0.0, "rev-vdW-DF2_prefactor_over_the_top_at_300_°C_per_s": "1.3e+12", "log10_rate_constant_per_s": {"rev-vdW-DF2": [11.8, 11.8, 11.9], "r²SCAN+rVV10": [11.7, 11.8, 11.9], "optB88-vdW": [11.8, 11.9, 11.9], "RPBE": [11.6, 11.7, 11.8], "range": [0.2, 0.2, 0.1], "range_without_RPBE": [0.1, 0.1, 0.0]}}, "from_the_gas": {"about": "Of an ideal gas that is trapped at every collision, and then either leaves or takes this step, on 15 sites a nm².", "collisions_per_site_and_s_at_10_Pa": [6500.0, 5900.0, 5400.0], "log10_chance_per_collision": {"rev-vdW-DF2": [0.0, 0.0, 0.0], "r²SCAN+rVV10": [0.0, 0.0, 0.0], "optB88-vdW": [0.0, 0.0, 0.0], "RPBE": [0.0, 0.0, 0.0], "range": [0.0, 0.0, 0.0], "range_without_RPBE": [0.0, 0.0, 0.0]}}}, "in_rev-vdW-DF2": {"apart": {"AlH2I*": "Al to 4 Al and 1 Ti; H to 1 Al and 2 Ti; H to 1 Al", "AlH2*": "Al to 4 Al and 1 Ti; H to 1 Al", "I*": "I to 2 Al"}, "along_the_path": {"before": {"eV_against_the_top_on_the_structures_mesh": -0.18, "parting_Al1–I4_Å": 2.59, "bonded": "Al to 4 Al and 1 Ti; H to 1 Al (×2)"}, "top": {"eV_against_the_top_on_the_structures_mesh": 0.0, "parting_Al1–I4_Å": 3.33, "bonded": "Al to 4 Al and 1 Ti; H to 1 Al; I to 1 Al"}, "after": {"eV_against_the_top_on_the_structures_mesh": -0.06, "parting_Al1–I4_Å": 3.89, "bonded": "Al to 3 Al and 1 Ti; H to 1 Al; I to 2 Al"}}, "at_the_top": {"bonds_to_the_slab_Å": {"Al1–Al(s)": [2.61, 2.88, 2.88, 3.15], "Al1–Ti(s)": [2.67], "H3–Al(s)": [1.73], "I4–Al(s)": [2.71]}, "own_bonds_Å": {"Al1–H2": 1.59, "Al1–H3": 1.81}, "bader_charge_e": -1.22, "bader_charges_e": {"Al1": 1.01, "H2": -0.68, "H3": -0.87, "I4": -0.67}, "work_function_eV": {"clean": 4.29, "with_it": 4.74}, "d_band_centre_of_the_bonded_atoms_when_clean_eV": 1.13, "largest_move_of_a_slab_atom_Å": 0.23, "wavenumbers_cm-1": "32i 26 98 121 192 253 393 450 534 1064 1335 1833", "structure_Å": "Al1 0.00 0.00 1.37; H2 0.77 0.07 2.77; H3 -1.48 0.95 1.80; I4 -1.76 -2.52 2.65; Ti(s) 0.17 -0.31 -1.28; Al(s) 2.25 -1.71 -0.01; Al(s) -1.92 -1.70 0.07; Al(s) 2.29 1.09 0.00; Al(s) -2.01 1.13 0.16"}}, "notes": ["No barrier was sought between the gas and its adsorbed state."], "doubts": ["Some of these results are doubtful; see the notes after them."], "notes_on_the_results": {"doubts": ["AlH2I* is 0.13 eV higher in rev-vdW-DF2 in the lowest pose found with no bond past the usual limit."]}, "run_times": ["a search for a fragment's poses with the learned potential PET-MAD (88 atoms): 220 s on 16 vCPUs (AMD EPYC).", "a search for a step's saddles with the learned potential PET-MAD (88 atoms): 943 s on 16 vCPUs (AMD EPYC).", "rev-vdW-DF2 search for a saddle and its ends in our DFT code, with the learned potential PET-MAD choosing the steps, 2 runs (88 atoms): 283 to 2,054 s each on 16 vCPUs (AMD EPYC, Intel Xeon).", "rev-vdW-DF2 relaxation of a slab in our DFT code (84 atoms): 24 s on 16 vCPUs (AMD EPYC).", "rev-vdW-DF2 single point on a slab in our DFT code, with a search for lower electronic states, 3 runs (84 to 88 atoms): 22 to 423 s each on 16 vCPUs (AMD EPYC, Intel Xeon).", "r²SCAN+rVV10 single point on a slab in our DFT code, with a search for lower electronic states, 2 runs (84 to 88 atoms): 85 to 178 s each on 16 vCPUs (AMD EPYC).", "optB88-vdW single point on a slab in our DFT code, with a search for lower electronic states, 2 runs (84 to 88 atoms): 35 to 45 s each on 16 vCPUs (AMD EPYC).", "RPBE single point on a slab in our DFT code, with a search for lower electronic states, 2 runs (84 to 88 atoms): 26 to 52 s each on 16 vCPUs (AMD EPYC, Intel Xeon).", "searches for saddles and their ends with a learned potential, and not DFT (88 atoms): 14 s on one shared H100.", "rev-vdW-DF2 force constants of an adsorbate by finite differences in our DFT code (88 atoms): 255 s on 16 vCPUs (AMD EPYC)."]}